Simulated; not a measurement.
{"formula": "Y5W2O12", "space_group": "C2/m", "property": "dielectric response", "method": {"name": "r²SCAN+U (U = 3 eV on W) finite displacements for the vibrations and the Born charges, by forces and Berry phases, and HSE06 perturbation theory for the electronic permittivity, at 0 K, in its magnetic order", "program": "dft", "known_error": "In our tests of this method on magnetic insulators in which HSE06 gave a value, most of them with a U, the electronic permittivity was typically 5% from the measured one (12 crystals, whose mean errors reached 10%), and the static one typically 7% (15, many measured at room temperature, whose mean errors reached 21%), but no tested crystal had a moment on a 4d or 5d metal."}, "notes": ["Those differ slightly, which adds to the error of any difference between the runs, and can by itself fail a check.", "Perturbation theory here doesn't take r²SCAN with spin, so the electronic permittivity is HSE06's, on the same structure.", "The indices and the reflectance, at normal incidence, hold well below the gap and above the vibrations, and the polarisability is by Clausius and Mossotti's relation. A single permittivity is a mean over directions, and the single index and the reflectance follow from the mean electronic permittivity. The principal indices are listed lowest first, and the birefringence is their spread.", "Tensors have x along a and y in the plane of a and b, and a Born tensor is that of the atom at its site's listed position, with a row for each direction of the field. An element's sites are numbered in the structure's order.", "The listed frequencies are harmonic, at Γ and transverse, with each degenerate set given once, and a negative one is imaginary. Stability away from Γ wasn't calculated.", "The values leave out spin–orbit coupling.", "The remaining notes are on the crystal's structure and ground state.", "r²SCAN+U can choose the wrong magnetic order, or give one to a crystal that really has none.", "A U works against bonds between atoms of Mo or W, and favours moments in their place: in our tests with r²SCAN, it removed the pairs of MoO₂'s measured structure, and took the real La₂Mo₂O₇ from 9 to 67 meV per atom above the hull. This crystal has such bonds, so its energy above the hull is probably too high."], "caution": "Some of these results are doubtful; see the notes after them.", "structure": {"cell": {"a": 12.304, "b": 5.716, "c": 7.526, "beta": 108.02}, "sites": [["Y", "2a", 0, 0, 0], ["Y", "4i", 0.3047, 0, 0.139], ["Y", "4i", 0.3136, 0, 0.6773], ["W", "4h", 0, 0.2175, 0.5], ["O", "4i", 0.0009, 0, 0.294], ["O", "4i", 0.4996, 0, 0.3196], ["O", "8j", 0.1549, 0.2523, 0.0749], ["O", "8j", 0.1637, 0.2563, 0.5832]], "relaxed_in": "r²SCAN+U (U = 3 eV on W)", "starting_structure": "a calculated one from the Alexandria database"}, "values": {"static_permittivity": null, "electronic_permittivity": 4.42, "ionic_permittivity": null, "refractive_index": 2.1, "principal_refractive_indices": [1.949, 2.053, 2.29], "birefringence": 0.341, "reflectance_below_the_gap": 0.126, "electronic_polarisability_Å3_per_formula_unit": 32.0, "static_permittivity_tensor": null, "electronic_permittivity_tensor": [[4.18, 0, 0.12], [0, 5.24, 0], [0.12, 0, 3.83]], "born_charges_e": [{"site": "Y1", "mean": 4.43, "tensor": [[4.68, 0, -0.12], [0, 3.67, 0], [-0.11, 0, 4.93]]}, {"site": "Y2", "mean": 4.05, "tensor": [[3.24, 0, 0.48], [0, 5.03, 0], [0.1, 0, 3.89]]}, {"site": "Y3", "mean": 3.69, "tensor": [[4.4, 0, -0.39], [0, 2.98, 0], [-0.16, 0, 3.68]]}, {"site": "W", "mean": 4.82, "tensor": [[5.47, 0, 0.64], [0, 5.48, 0], [0.84, 0, 3.5]]}, {"site": "O1", "mean": -1.53, "tensor": [[-1.26, 0, 0.7], [0, -0.19, 0], [0.68, 0, -3.14]]}, {"site": "O2", "mean": -3.34, "tensor": [[-2.33, 0, -0.09], [0, -6.0, 0], [-0.14, 0, -1.68]]}, {"site": "O3", "mean": -2.5, "tensor": [[-2.39, -0.11, -0.07], [-0.38, -2.72, -0.4], [0.08, -0.11, -2.4]]}, {"site": "O4", "mean": -2.45, "tensor": [[-3.54, 0.05, -0.57], [-9.01, -1.85, -2.91], [-0.71, 0.02, -1.96]]}], "infrared_active_frequencies_cm-1": [-878, 100, 109, 139, 158, 179, 186, 204, 230, 260, 277, 285, 295, 299, 306, 335, 353, 364, 383, 392, 424, 464, 469, 493, 566, 625, 719], "permittivity_that_each_adds": null, "other_optical_frequencies_cm-1": [128, 136, 157, 170, 186, 192, 203, 227, 253, 263, 312, 313, 343, 359, 373, 387, 399, 428, 431, 464, 472, 509, 522, 542, 606, 742, 825], "highest_polar_longitudinal_frequency_cm-1": 839}, "ground_state": {"method": "r²SCAN+U", "program": "dft", "energy_above_hull_meV_per_atom": 26, "magnetic_order": "ferromagnetic", "kind_of_order_is_decided_in_this_method": false}, "notes_on_the_results": {"notes": ["For one entry of the Born tensor of the site O4, r²SCAN+U gives −9.01 e and HSE06 gives −1.83 e. So large a difference is rare in our runs, and either calculation's Born charges may be far off, as may any figure that rests on them.", "The static permittivity is too unsure to count as a result. A vibration at Γ is imaginary, at 878i cm⁻¹, so in r²SCAN+U the crystal would distort, unless zero-point motion or heat holds it. The ions' response holds only at a minimum. Moving the atoms along the vibration at 878i cm⁻¹ would lower the space group to C2. From the electrons and the real vibrations alone, the static permittivity would be 15.3 along b, and from 13.4 to 14.8 in the plane of a and c, with a mean of 14.5.", "The lowest optical vibration's kinetic energy is 100% O, and the highest one's 100% O.", "By site, the lowest vibration's kinetic energy is 97% O4.", "Where the gap without exact exchange is narrow or closed, as it is here, HSE06's electronic permittivity can be far off.", "The structure's symmetry forbids piezoelectricity.", "For comparison, the crystal was relaxed again and calculated wholly in PBEsol, with a U of 6.2 eV on W. Its volume there is 1.3% smaller. That gives a mean electronic permittivity of 4.51 and a static one of 15.0, with the lowest vibration at 91 cm⁻¹. That relaxation, and any run in PBEsol with phonons or Berry phases, count in this record's times, but not in its values.", "The remaining notes are on the crystal's structure and ground state.", "The lowest calculated mixture of competing phases rests on the fitted energy of W, with which that metal's compounds are usually off by 0.1 eV for each of its atoms, and seldom by over 0.3. Alloys and other metal-rich compounds of W are left out in r²SCAN+U, and one of them might lower the mixture.", "The magnetic order is undecided, since the lowest states are too close to rank with confidence.", "Where a spin is spread over several atoms, as here, the gap in r²SCAN+U was mostly from a tenth to nearly all of HSE06's in our tests."]}, "run_times": {"this_property": ["r²SCAN+U finite-difference Γ-point phonons with their ground state (19 atoms, 108 k-points, spin-polarised): 20 min on 16 vCPUs (AMD EPYC).", "r²SCAN+U single point with Berry-phase polarisation, 34 runs (19 atoms, 245 k-points, spin-polarised): 2.0 to 6.7 min each on 16 vCPUs (AMD EPYC), summing to 2.2 h.", "HSE06 single point (19 atoms, 36 k-points, spin-polarised): 47 s on 16 vCPUs (AMD EPYC).", "HSE06 DFPT permittivity and Born charges with their ground state (19 atoms, 36 k-points, 48-point k-mesh for the field's response in a reduced basis, 12-point k-mesh for the exact exchange in that response, spin-polarised): 2.1 h on 32 vCPUs (AMD EPYC).", "PBEsol+U single point (19 atoms, 36 k-points, spin-polarised): 18 s on 4 vCPUs (AMD EPYC).", "PBEsol+U relaxation (19 atoms, 36 k-points, spin-polarised, 7 steps): 27 s on 16 vCPUs (AMD EPYC).", "PBEsol+U single point (19 atoms, 180 k-points, spin-polarised): 36 s on 16 vCPUs (AMD EPYC).", "PBEsol+U single point with band energies, 3 runs (19 atoms, 180 k-points, spin-polarised): from 22 s (bands at 31 k-points) to 30 s (bands at 95 k-points) on 16 vCPUs (AMD EPYC), summing to 77 s.", "PBEsol+U DFPT Γ-point phonons, permittivity and Born charges with their ground state (19 atoms, 120 k-points, 240-point k-mesh for the field's response in a reduced basis, spin-polarised): 48 min on 16 vCPUs (AMD EPYC).", "Together these used 123 vCPU-hours."]}}